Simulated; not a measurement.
{"formula": "Sr5CaSb4", "space_group": "C2/m", "property": "refractive index and optical absorption", "method": {"name": "r²SCAN+rVV10 by independent particles, moved to HSE06's gap, without excitons, local fields, phonons or spin–orbit coupling", "program": "dft", "known_error": "In our tests on 54 crystals with direct gaps over 1.2 eV, it missed the refractive index measured below the gap by 3% on average, while Abbe numbers were about a quarter too high, and absorption near the edge was often only half the measured."}, "notes": ["If p, d or f levels of Sb form a band edge, spin–orbit coupling mixes them, which can brighten a weak or forbidden transition, though not one that parity forbids, and can shrink the spread between polarisations."], "caution": "The crystal's structure or ground state is in some doubt; see the notes after the results.", "structure": {"cell": {"a": 17.599, "b": 5.272, "c": 8.155, "beta": 91.76}, "sites": [["Sr", "2a", 0, 0, 0], ["Sr", "4i", 0.3386, 0, -0.0079], ["Sr", "4i", 0.3429, 0, 0.5171], ["Ca", "2c", 0, 0, 0.5], ["Sb", "4i", 0.1892, 0, 0.2478], ["Sb", "4i", 0.4807, 0, 0.2565]], "relaxed_in": "r²SCAN+rVV10", "starting_structure": "a calculated one from the Alexandria database"}, "values": {"refractive_index_at_long_wavelengths": 2.99, "electronic_permittivity": 8.95, "refractive_index_at_589_nm": 3.57, "refractive_index_at_589_nm_by_polarisation": {"at 22° from c": 3.34, "at 20° from a": 3.61, "along b": 3.75}, "birefringence_at_long_wavelengths": 0.245, "birefringence_at_589_nm": 0.404, "abbe_number": null, "onset_of_direct_absorption_at_1_per_μm_eV": 0.77, "onset_above_band_gap_eV": 0.29, "onset_of_direct_absorption_at_10_per_μm_eV": 1.95, "direct_absorption_at_589_nm_per_μm": 17, "efficiency_of_an_ideal_solar_cell_0.5_μm_thick_by_direct_absorption_percent": 11.2}, "ground_state": {"method": "r²SCAN+rVV10", "program": "dft", "energy_above_hull_meV_per_atom": 94, "magnetic_order": "none"}, "notes_on_the_results": {"notes": ["Every transition is moved up by 0.17 eV, which makes the least direct gap 0.59 eV, as in HSE06. The band gap in HSE06 is 0.49 eV, and without phonons nothing is absorbed between the two.", "The transition across r²SCAN+rVV10's least direct gap, at Γ, is weak: its Kane energy 2|p|²/m is 0.66 eV, as a mean over polarisations. The first transition at that point whose mean Kane energy is 1 eV or more lies 0.57 eV higher.", "Some polarisation reaches 1 per μm at 0.61 eV, and at 1.64 eV all of them do, a spread of 1.03 eV. The first polarisation lies along c and the last at 4° from a, 84° apart.", "Up to 8 eV, the mean ε₂, smoothed by 0.1 eV, has a peak of 12 at 3.3 eV.", "Light of 589 nm lies above the direct gap, so the index there is the real part of a complex one, which we haven't tested and which can change fast with the wavelength. The mean index doesn't rise from 656 nm to 486, where it is 3.59 and 3.47, so it has no Abbe number.", "Sunlight (AM1.5G) offers 66.8 mA/cm² above the band gap of 0.49 eV, of which a film 500 nm thick on a mirror, with no reflection at its front, absorbs 53.8 by direct transitions. With only the radiative loss of a perfect absorber with that gap, a film's efficiency would be 11.2%.", "The onsets share the error of HSE06's gap. In our tests on 27 semiconductors to which it gave under 1 eV, HSE06 missed the measured gap by 0.2 eV on average.", "The remaining notes are on the crystal's structure and ground state.", "In r²SCAN+rVV10, a gap as narrow as this crystal's is often half the real one, or less."]}, "run_times": {"this_property": ["HSE06 single point with band energies, 2 runs (10 atoms, 50 k-points): 20 s (bands at 3 k-points) and 20 s (bands at 5 k-points) on 32 vCPUs (AMD EPYC).", "r²SCAN+rVV10 single point with independent-particle optics (10 atoms, 120 k-points, 60-point k-mesh for the optics, 154 bands, k·p interpolation between the k-points): 38 s on 16 vCPUs (Intel Xeon).", "r²SCAN+rVV10 single point with independent-particle optics (10 atoms, 120 k-points, 1 k-point for the optics, 45 empty bands): 22 s on 16 vCPUs (AMD EPYC).", "Together these used 37 vCPU-minutes."]}}